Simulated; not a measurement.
{"formula": "CuMnInSe3", "space_group": "Cm", "property": "Raman spectrum", "method": {"name": "harmonic modes at Γ, from force constants by displacements in r²SCAN+rVV10", "program": "The DFT code, with our own scripts for the modes and their symmetries", "known_error": "In our tests on 11 magnets with a gap, ten of them with a U, half of 62 measured Raman lines were met within 1.2%, and nine in ten within 3.8%."}, "notes": ["Only a few kinds of bond are examined in naming a mode's motion, so it may also stretch others.", "The magnetic order has less symmetry than the atoms, and the modes are averaged over its domains, so any splitting that it causes is left out.", "Scattering by magnons is left out.", "The remaining notes are on the crystal's structure and ground state.", "Without a U, the gap in r²SCAN+rVV10 of a compound with moments on an open d shell can be several times too narrow.", "r²SCAN+rVV10 can choose the wrong magnetic order, or give one to a crystal that really has none."], "caution": "Some of these results are doubtful; see the notes after them.", "structure": {"cell": {"a": 13.602, "b": 4.104, "c": 5.775, "beta": 115.13}, "sites": [["Cu", "2a", 0, 0, 0], ["Mn", "2a", 0.3407, 0, 0.3521], ["In", "2a", 0.6657, 0, 0.6893], ["Se", "2a", 0.1631, 0, 0.402], ["Se", "2a", 0.4975, 0, 0.7837], ["Se", "2a", 0.8455, 0, 0.1049]], "relaxed_in": "r²SCAN+rVV10", "starting_structure": "a calculated one, made by putting other elements into a structure from the Materials Project or the Crystallography Open Database and relaxing it with the learned potential PET-OMat"}, "values": {"lines_allowed_by_symmetry": 15, "strongest_line_cm-1": null, "strongest_line_percent_of_area": null, "strongest_line_efficiency_1e-9_per_cm_per_sr": null, "total_efficiency_1e-9_per_cm_per_sr": null, "lines": [{"frequency_cm-1": 48, "symmetry": "A″", "kinetic_energy_and_motion": "Se 44%, Cu 38%"}, {"frequency_cm-1": 56, "symmetry": "A″", "kinetic_energy_and_motion": "Se 43%, In 33%, Mn 24%"}, {"frequency_cm-1": 75, "symmetry": "A′", "kinetic_energy_and_motion": "Cu 34%, Se 31%, In 24%"}, {"frequency_cm-1": 78, "symmetry": "A′", "kinetic_energy_and_motion": "Se 35%, Cu 25%, In 21%"}, {"frequency_cm-1": 140, "symmetry": "A′", "kinetic_energy_and_motion": "Cu 50%, Se 24%; stretches Cu–Se"}, {"frequency_cm-1": 144, "symmetry": "A′", "kinetic_energy_and_motion": "Cu 38%, Se 29%, Mn 18%; stretches Cu–Se"}, {"frequency_cm-1": 172, "symmetry": "A′", "kinetic_energy_and_motion": "Se 80%, Cu 18%; stretches Cu–Se"}, {"frequency_cm-1": 176, "symmetry": "A′", "kinetic_energy_and_motion": "Se 96%"}, {"frequency_cm-1": 186, "symmetry": "A″", "kinetic_energy_and_motion": "Se 62%, In 30%"}, {"frequency_cm-1": 200, "symmetry": "A″", "kinetic_energy_and_motion": "Se 56%, Cu 41%; stretches Cu–Se"}, {"frequency_cm-1": 201, "symmetry": "A′", "kinetic_energy_and_motion": "Se 44%, Mn 28%, In 24%"}, {"frequency_cm-1": 212, "symmetry": "A′", "kinetic_energy_and_motion": "Se 51%, Mn 27%, In 22%; stretches Mn–Se"}, {"frequency_cm-1": 221, "symmetry": "A′", "kinetic_energy_and_motion": "Se 59%, In 24%, Mn 16%"}, {"frequency_cm-1": 222, "symmetry": "A″", "kinetic_energy_and_motion": "Mn 55%, Se 45%; stretches Mn–Se"}, {"frequency_cm-1": 235, "symmetry": "A′", "kinetic_energy_and_motion": "Se 49%, Mn 45%; stretches Mn–Se"}], "optical_modes_by_where_symmetry_allows_them": {"Raman and infrared": "10A′ + 5A″"}}, "ground_state": {"method": "r²SCAN+rVV10", "program": "dft", "energy_above_hull_meV_per_atom": 24, "magnetic_order": "antiferromagnetic"}, "notes_on_the_results": {"notes": ["Those differ slightly, which adds to the error of any difference between the runs, and can by itself fail a check.", "The lines' areas aren't calculated. The DFT code gives a magnet's only in a GGA, and in PBEsol without a U this one has no gap, or almost none.", "A separate calculation of its harmonic spectrum, by frozen waves, found no imaginary mode at its own wavevectors."]}, "run_times": {"this_property": ["r²SCAN+rVV10 finite-difference Γ-point phonons with their ground state (12 atoms, 144 k-points, spin-polarised): 12 min on 16 vCPUs (AMD EPYC).", "r²SCAN+rVV10 finite-difference Γ-point phonons with their ground state (12 atoms, 546 k-points, spin-polarised): 6.1 h on 16 vCPUs (Intel Xeon).", "PBEsol single point (12 atoms, 48 k-points, spin-polarised): 35 s on 4 vCPUs (Intel Xeon).", "Together these used 100 vCPU-hours."]}}